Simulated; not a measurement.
{"formula": "SrZn(OH)4·H2O", "space_group": "P-1", "property": "orbital make-up of the electronic states", "method": {"name": "r²SCAN, with Löwdin's projections of the states", "program": "our DFT code", "known_error": "In our tests on 61 crystals, our DFT code and VASP agreed within 0.05 eV on a centre and 1 point on a share nine times in ten, but another choice of orbitals often changes a share by 10 to 60% of itself, and typically moves a centre by 0.1 eV, or by 0.3 for an early metal's d and 0.7 for a metal's p."}, "notes": ["Our DFT code projects the states on free atoms' orbitals, made orthogonal by Löwdin's method, and our own script averages over energy, so counts and shares are approximate.", "A shell's centre is the mean energy of the middle 80% of its filled states, over all its element's atoms, and its marks are the means around their 10% and 90% points. Its count includes its share of the bonds, so a formally empty shell has one too.", "What a shell has below the lowest energy that is counted, as in the 2s bands of N, O and F, is left out, so its count can be short.", "In our tests against measurement (in arXiv:1505.05245 and arXiv:2007.11150), r²SCAN put the d states of Zn and Cd 1.6 to 3.2 eV too high.", "Energies are from the valence-band top, and states are counted down to −12 eV, or −17 for Zn 3d. A shell may have gaps between its marks, so its centre is a mean and needn't be a level. Weight in a distant band can pull a mark far out, and the centre too.", "The shares of the highest filled and the lowest empty state are means over any states that are degenerate with them. Those within 0.3 eV can differ, since a flatter band nearby can outweigh that state.", "The empty d shell of Sr is projected on for the shares, and not for the counts.", "The d shell of Sr is wide enough to take in part of the neighbours' states, so its weight in the filled states can be too high.", "The remaining notes are on the crystal's structure and ground state.", "The gap in r²SCAN is typically 20 to 30% too narrow, by our tests."], "caution": "Some of these results are doubtful; see the notes after them.", "values": {"filled_shells": {"Zn 3d": {"electrons_per_atom": 9.9, "centre_eV": -3.49, "lower_mark_eV": -4.9, "upper_mark_eV": -1.1}, "O 2p": {"electrons_per_atom": 5.2, "centre_eV": -2.46, "lower_mark_eV": -5.9, "upper_mark_eV": -0.3}, "H 1s": {"electrons_per_atom": 0.3, "centre_eV": -5.64, "lower_mark_eV": -7.3, "upper_mark_eV": -3.3}}, "shares_within_0.3_eV_of_the_valence_band_top_percent": {"O 2p": 80, "Zn 3d": 16, "Sr 4d": 1, "the rest": 2}, "shares_within_0.3_eV_of_the_conduction_band_bottom_percent": {"H 1s": 19, "O 2p": 6, "Sr 4d": 1, "the rest": 75}, "shares_of_the_highest_filled_state_percent": {"O 2p": 82, "Zn 3d": 16, "the rest": 2}, "shares_of_the_lowest_empty_state_percent": {"H 1s": 18, "O 2p": 4, "Sr 4d": 1, "the rest": 77}}, "structure": {"cell": {"a": 6.166, "b": 6.324, "c": 7.764, "alpha": 74.98, "beta": 65.69, "gamma": 71.86}, "sites": [["Sr", "2i", 0.058, 0.4071, 0.2523], ["Zn", "2i", 0.4049, 0.7608, 0.23], ["O", "2i", 0.1771, 0.7861, 0.106], ["O", "2i", 0.1829, 0.8961, 0.7098], ["O", "2i", 0.247, 0.3256, 0.9091], ["O", "2i", 0.2805, 0.5144, 0.4307], ["O", "2i", 0.3341, 0.0324, 0.3393], ["H", "2i", 0.0511, 0.017, 0.7782], ["H", "2i", 0.1813, 0.1985, 0.9255], ["H", "2i", 0.236, 0.8129, 0.9682], ["H", "2i", 0.234, 0.9575, 0.5692], ["H", "2i", 0.4194, 0.3987, 0.4448], ["H", "2i", 0.49, 0.0598, 0.3182]], "relaxed_in": "r²SCAN", "starting_structure": "a calculated one from the Materials Project"}, "ground_state": {"method": "r²SCAN", "program": "our DFT code", "energy_above_hull_meV_per_atom": 0, "magnetic_order": "none"}, "notes_on_the_results": {"notes": ["The rest of the states lies in shells that aren't named, such as most elements' outer s, or in no orbital, as between the atoms. At the conduction-band bottom it is so large that the named shells are a poor description. Most metals' empty p shells aren't projected on, so their neighbours' counts and shares take in part of that weight."]}, "run_times": {"this_property": ["Our DFT code, r²SCAN single point with density of states, 2 runs (26 atoms, 100 k-points, 880-point k-mesh for the density of states): 45 to 54 s each on 16 vCPUs (AMD EPYC).", "Of these, the runs added for the analysis of the shells (methods run: r²SCAN) used 12 vCPU-minutes.", "Of these, the runs added for the analysis of the band edges (methods run: r²SCAN) used 14 vCPU-minutes.", "A calculation may also rest on runs that weren't added for it."]}}